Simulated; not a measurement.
{"formula": "Rb3Ag2HgCl9", "space_group": "P-3m1", "property": "relaxed structure and formation energy", "method": {"name": "r²SCAN+rVV10", "program": "dft"}, "notes": ["A learned potential took the relaxation's first steps, and DFT finished it. No distortion of lower symmetry was looked for, except any that an order of spins or orbitals brings, so the crystal may be unstable against one.", "The values with spin–orbit coupling rest on a further run, with no atom moved. All the others leave it out.", "The hull is built from a list of measured and predicted phases of these elements, in the same method. Most of those were relaxed by a learned potential and then loosely by DFT, which in a few left the potential's cell as it was.", "In our tests the cohesive energies of 22 transition metals missed by 0.4 eV per atom on average, and a compound carries its elements' errors in proportion.", "The states at the Fermi level are averaged over about 0.1 eV.", "A label such as Rb1 counts that element's sites, in the structure's order.", "The formation energy is relative to bcc Rb, fcc Ag, solid Hg and Cl₂ molecules.", "Our list of phases has no other structure of this formula, so none was compared.", "By the formula's charges, there are holes on its Ag, its Hg or its anions, which r²SCAN+rVV10 may spread too far. So the real crystal may have moments or a gap, as most other salts with such holes do in our calculations."], "structure": {"cell": {"a": 7.226, "c": 8.854}, "sites": [["Rb", "1a", 0, 0, 0], ["Rb", "2d", "1/3", "2/3", 0.3318], ["Ag", "2d", "1/3", "2/3", 0.8396], ["Hg", "1b", 0, 0, 0.5], ["Cl", "3e", 0.5, 0, 0], ["Cl", "6i", 0.1686, 0.8314, 0.6705]], "relaxed_in": "r²SCAN+rVV10", "before_relaxation": {"source": "a calculated one from the Alexandria database", "space_group": "P-3m1", "cell": {"a": 7.377, "c": 9.046}, "sites": [["Rb", "1a", 0, 0, 0], ["Rb", "2d", "1/3", "2/3", 0.3318], ["Ag", "2d", "1/3", "2/3", 0.8397], ["Hg", "1b", 0, 0, 0.5], ["Cl", "3e", 0.5, 0, 0], ["Cl", "6i", 0.1686, 0.8314, 0.671]]}}, "values": {"formation_energy_eV_per_atom": -1.382, "energy_above_hull_meV_per_atom": 20, "cohesive_energy_eV_per_atom": 2.81, "band_gap_eV": 0.0, "states_at_fermi_level_per_eV_per_atom": 0.21, "unenhanced_sommerfeld_coefficient_mJ_per_K2_per_mol_of_atoms": 0.5, "density_g_per_cm3": 4.11, "volume_Å3_per_atom": 26.69, "magnetic_order": "none", "formation_energy_with_spin_orbit_eV_per_atom": -1.382, "band_gap_with_spin_orbit_eV": 0.0, "states_at_fermi_level_with_spin_orbit_per_eV_per_atom": 0.21, "dimensions_of_bonding": 3, "is_polar": false, "nearest_neighbours_Å": {"Ag–Cl": 2.52, "Hg–Cl": 2.6, "Rb–Cl": 3.6}, "neighbours": {"Rb1": "12 Cl (6 at 3.60 and 6 at 3.61 Å) [RbCl₁₂ cuboctahedron]", "Rb2": "12 Cl (3 at 3.60, 6 at 3.61 and 3 at 3.64 Å) [RbCl₁₂ cuboctahedron]", "Ag": "6 Cl (3 at 2.52 and 3 at 2.55 Å) [AgCl₆ octahedron]", "Hg": "6 Cl at 2.60 Å [HgCl₆ octahedron]", "Cl1": "2 Ag at 2.52 Å (180° apart) and 4 Rb (2 at 3.60 and 2 at 3.61 Å)", "Cl2": "1 Ag at 2.55 Å, 1 Hg at 2.60 Å (Ag–Cl–Hg 180°) and 4 Rb (1 at 3.60, 2 at 3.61 and 1 at 3.64 Å)"}, "lowest_mixture_of_other_formulas": [{"formula": "RbAgCl3", "space_group": "Pm-3m", "share_of_atoms": 0.667, "formation_energy_eV_per_atom": -1.366, "structure_is_from": "the Materials Project"}, {"formula": "RbHgCl3", "space_group": "Pnma", "share_of_atoms": 0.333, "formation_energy_eV_per_atom": -1.474, "structure_is_by_analogy": true}], "energy_above_that_mixture_meV_per_atom": 20}, "notes_on_the_results": {"notes": ["Through its 6 Cl, Ag shares corners with 3 Ag (Ag–Cl–Ag 180°) and 3 Hg. Through its 6 Cl, Hg shares corners with 6 Ag. That count leaves out Rb.", "No lower state came from starting with parallel or opposed spins. The first, coarse run had moments, which died in the relaxation.", "Its Fermi level lies about 0.6 eV below a gap of about 1.1 eV, with 2 holes between them for every 15 atoms."], "on_the_method": {"known_error": "On compounds with a large volume per atom in our tests, it missed measured formation enthalpies by 0.06 eV per atom and volumes by 1.7% on average. Its competing phases and elements may have used any of our builds. Put on one zero, their energies agreed within 0.13 meV per atom in nine of ten, but about one magnetic run in fifty ended in another state."}}, "run_times": {"relaxation_and_ground_state": ["The learned potential PET-MAD, first guess at the structure, which DFT may not use (15 atoms): 13 s on 4 vCPUs (AMD EPYC).", "r²SCAN+rVV10 single point, 2 runs (15 atoms): 12 s (4×4×4 k-mesh, light settings) and 20 s (36 k-points, spin-polarised) on 4 vCPUs (Intel Xeon).", "r²SCAN+rVV10 single point, 14 runs: from 7 s (15 atoms, 4×4×4 k-mesh, spin-polarised, light settings) to 30 s (30 atoms, 32 k-points, spin-polarised, light settings) on 16 vCPUs, summing to 3.7 min.", "r²SCAN+rVV10 relaxation, 2 runs (15 atoms, 5×5×5 k-mesh, spin-polarised, 5 steps): 18 to 38 s each on 16 vCPUs (Intel Xeon).", "r²SCAN+rVV10 single point with band energies (15 atoms, 144 k-points, bands at 74 k-points): 15 s on 16 vCPUs (Intel Xeon).", "r²SCAN+rVV10 single point with density of states (15 atoms, 4×4×4 k-mesh, 8×8×8 k-mesh for the density of states): 17 s on 16 vCPUs (Intel Xeon).", "r²SCAN+rVV10+SOC single point with density of states (15 atoms, 4×4×4 k-mesh, 8×8×8 k-mesh for the density of states): 58 s on 16 vCPUs (Intel Xeon).", "Together these used 1.7 vCPU-hours."]}}